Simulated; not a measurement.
{"formula": "PdP2O6", "space_group": "Pmna", "property": "shifts of the vibrations at Γ with pressure", "method": {"name": "harmonic modes at Γ, from force constants by perturbation theory in r²SCAN, in cells with 2% less and more volume, with the shape and atoms relaxed", "program": "The DFT code, with our own scripts for the modes and their slopes", "known_error": "In our tests on 14 insulators without moments, half of 62 measured slopes, all under 10 cm⁻¹ per GPa, were met within 0.4, and nine in ten within 1.1."}, "notes": ["A Grüneisen parameter is −d ln ν/d ln V, and a slope is that times the frequency over the bulk modulus, both at zero pressure and 0 K.", "Under 50 cm⁻¹ neither a Grüneisen parameter nor a slope counts as a value, since a small error in the forces can change them much.", "In our tests, two codes' Grüneisen parameters differed by up to 0.15 for lines above 170 cm⁻¹, and mostly by up to 0.4 for those from 90 to 150, and none under 90 was compared. For a line near 90 cm⁻¹ that pressure softens fast, they were −5.9 and −4.4.", "Polar modes are taken at their transverse frequencies.", "The remaining notes are on the crystal's structure and ground state.", "In our tests on compounds of Rh, Ir, Pd, Pt or Au with oxygen or a halogen, the gap in r²SCAN was typically 30 to 50% narrower than HSE06's, which may itself be too wide."], "caution": "Some of these results are doubtful; see the notes after them.", "structure": {"cell": {"a": 12.493, "b": 4.583, "c": 4.271}, "sites": [["Pd", "2a", 0, 0, 0], ["P", "4f", 0.1722, 0.5, 0], ["O", "4g", 0.25, 0.3523, 0.25], ["O", "8i", 0.1135, 0.2642, 0.8287]], "relaxed_in": "r²SCAN", "starting_structure": "a measured one from the Crystallography Open Database"}, "values": {"highest_mode_slope_cm-1_per_GPa": 1.4, "highest_mode_gruneisen_parameter": 0.03, "least_gruneisen_parameter_of_modes_from_50_cm-1": -0.11, "modes": [{"frequency_cm-1": 44, "symmetry": "B1g", "allowed_in": "Raman", "gruneisen_parameter": null, "slope_cm-1_per_GPa": null, "kinetic_energy_and_motion": "O 61%, P 39%"}, {"frequency_cm-1": 63, "symmetry": "B1g", "allowed_in": "Raman", "gruneisen_parameter": 1.6, "slope_cm-1_per_GPa": 3.7, "kinetic_energy_and_motion": "O 85%, P 15%"}, {"frequency_cm-1": 75, "symmetry": "B1u", "allowed_in": "infrared", "gruneisen_parameter": 0.8, "slope_cm-1_per_GPa": 2.0, "kinetic_energy_and_motion": "Pd 48%, O 40%"}, {"frequency_cm-1": 79, "symmetry": "B2g", "allowed_in": "Raman", "gruneisen_parameter": 0.6, "slope_cm-1_per_GPa": 1.6, "kinetic_energy_and_motion": "O 77%, P 23%"}, {"frequency_cm-1": 107, "symmetry": "B2u", "allowed_in": "infrared", "gruneisen_parameter": 0.1, "slope_cm-1_per_GPa": 0.2, "kinetic_energy_and_motion": "Pd 87%"}, {"frequency_cm-1": 141, "symmetry": "B1u", "allowed_in": "infrared", "gruneisen_parameter": 1.0, "slope_cm-1_per_GPa": 5.0, "kinetic_energy_and_motion": "Pd 46%, O 39%, P 15%"}, {"frequency_cm-1": 153, "symmetry": "Au", "allowed_in": "neither Raman nor infrared", "gruneisen_parameter": 0.5, "slope_cm-1_per_GPa": 2.8, "kinetic_energy_and_motion": "Pd 74%, O 22%"}, {"frequency_cm-1": 194, "symmetry": "B3g", "allowed_in": "Raman", "gruneisen_parameter": 0.18, "slope_cm-1_per_GPa": 1.2, "kinetic_energy_and_motion": "O 60%, P 40%"}, {"frequency_cm-1": 236, "symmetry": "B1u", "allowed_in": "infrared", "gruneisen_parameter": 0.42, "slope_cm-1_per_GPa": 3.6, "kinetic_energy_and_motion": "O 68%, Pd 26%"}, {"frequency_cm-1": 239, "symmetry": "B2u", "allowed_in": "infrared", "gruneisen_parameter": 0.18, "slope_cm-1_per_GPa": 1.5, "kinetic_energy_and_motion": "O 59%, Pd 33%"}, {"frequency_cm-1": 239, "symmetry": "B2g", "allowed_in": "Raman", "gruneisen_parameter": 0.57, "slope_cm-1_per_GPa": 4.9, "kinetic_energy_and_motion": "O 78%, P 22%"}, {"frequency_cm-1": 255, "symmetry": "B1g", "allowed_in": "Raman", "gruneisen_parameter": 1.72, "slope_cm-1_per_GPa": 15.7, "kinetic_energy_and_motion": "O 96%"}, {"frequency_cm-1": 272, "symmetry": "B3u", "allowed_in": "infrared", "gruneisen_parameter": 0.32, "slope_cm-1_per_GPa": 3.1, "kinetic_energy_and_motion": "Pd 44%, O 43%"}, {"frequency_cm-1": 277, "symmetry": "B2u", "allowed_in": "infrared", "gruneisen_parameter": 0.36, "slope_cm-1_per_GPa": 3.6, "kinetic_energy_and_motion": "O 67%, Pd 20%"}, {"frequency_cm-1": 303, "symmetry": "B1u", "allowed_in": "infrared", "gruneisen_parameter": 0.84, "slope_cm-1_per_GPa": 9.2, "kinetic_energy_and_motion": "O 61%, Pd 28%"}, {"frequency_cm-1": 339, "symmetry": "Au", "allowed_in": "neither Raman nor infrared", "gruneisen_parameter": 0.39, "slope_cm-1_per_GPa": 4.8, "kinetic_energy_and_motion": "O 99%"}, {"frequency_cm-1": 339, "symmetry": "B2g", "allowed_in": "Raman", "gruneisen_parameter": 0.35, "slope_cm-1_per_GPa": 4.3, "kinetic_energy_and_motion": "O 82%, P 18%"}, {"frequency_cm-1": 341, "symmetry": "Ag", "allowed_in": "Raman", "gruneisen_parameter": 0.34, "slope_cm-1_per_GPa": 4.1, "kinetic_energy_and_motion": "O 98%"}, {"frequency_cm-1": 364, "symmetry": "B3u", "allowed_in": "infrared", "gruneisen_parameter": 0.33, "slope_cm-1_per_GPa": 4.3, "kinetic_energy_and_motion": "O 92%"}, {"frequency_cm-1": 367, "symmetry": "B3g", "allowed_in": "Raman", "gruneisen_parameter": 0.36, "slope_cm-1_per_GPa": 4.8, "kinetic_energy_and_motion": "O 96%"}, {"frequency_cm-1": 389, "symmetry": "B2u", "allowed_in": "infrared", "gruneisen_parameter": 0.32, "slope_cm-1_per_GPa": 4.4, "kinetic_energy_and_motion": "O 67%, P 20%"}, {"frequency_cm-1": 407, "symmetry": "Ag", "allowed_in": "Raman", "gruneisen_parameter": 0.94, "slope_cm-1_per_GPa": 13.7, "kinetic_energy_and_motion": "O 82%, P 18%"}, {"frequency_cm-1": 419, "symmetry": "B1g", "allowed_in": "Raman", "gruneisen_parameter": -0.1, "slope_cm-1_per_GPa": -1.5, "kinetic_energy_and_motion": "P 62%, O 38%"}, {"frequency_cm-1": 432, "symmetry": "B1u", "allowed_in": "infrared", "gruneisen_parameter": -0.09, "slope_cm-1_per_GPa": -1.3, "kinetic_energy_and_motion": "P 57%, O 42%"}, {"frequency_cm-1": 447, "symmetry": "Au", "allowed_in": "neither Raman nor infrared", "gruneisen_parameter": 0.63, "slope_cm-1_per_GPa": 10.1, "kinetic_energy_and_motion": "O 61%, P 20%, Pd 19%"}, {"frequency_cm-1": 481, "symmetry": "B3u", "allowed_in": "infrared", "gruneisen_parameter": 0.22, "slope_cm-1_per_GPa": 3.9, "kinetic_energy_and_motion": "O 80%, P 17%"}, {"frequency_cm-1": 490, "symmetry": "B3g", "allowed_in": "Raman", "gruneisen_parameter": 0.63, "slope_cm-1_per_GPa": 11.1, "kinetic_energy_and_motion": "O 98%"}, {"frequency_cm-1": 532, "symmetry": "Ag", "allowed_in": "Raman", "gruneisen_parameter": 0.38, "slope_cm-1_per_GPa": 7.2, "kinetic_energy_and_motion": "O 86%"}, {"frequency_cm-1": 553, "symmetry": "Au", "allowed_in": "neither Raman nor infrared", "gruneisen_parameter": 0.51, "slope_cm-1_per_GPa": 10.1, "kinetic_energy_and_motion": "O 85%"}, {"frequency_cm-1": 554, "symmetry": "B1g", "allowed_in": "Raman", "gruneisen_parameter": 0.31, "slope_cm-1_per_GPa": 6.2, "kinetic_energy_and_motion": "O 75%, P 25%"}, {"frequency_cm-1": 556, "symmetry": "B3g", "allowed_in": "Raman", "gruneisen_parameter": 0.29, "slope_cm-1_per_GPa": 5.8, "kinetic_energy_and_motion": "O 82%, P 18%"}, {"frequency_cm-1": 560, "symmetry": "B3u", "allowed_in": "infrared", "gruneisen_parameter": 0.56, "slope_cm-1_per_GPa": 11.3, "kinetic_energy_and_motion": "O 80%"}, {"frequency_cm-1": 590, "symmetry": "B1u", "allowed_in": "infrared", "gruneisen_parameter": 0.33, "slope_cm-1_per_GPa": 7.0, "kinetic_energy_and_motion": "O 70%, P 20%"}, {"frequency_cm-1": 633, "symmetry": "B2g", "allowed_in": "Raman", "gruneisen_parameter": 0.13, "slope_cm-1_per_GPa": 2.9, "kinetic_energy_and_motion": "O 72%, P 28%"}, {"frequency_cm-1": 659, "symmetry": "B2u", "allowed_in": "infrared", "gruneisen_parameter": 0.17, "slope_cm-1_per_GPa": 4.0, "kinetic_energy_and_motion": "O 70%, P 23%"}, {"frequency_cm-1": 671, "symmetry": "Au", "allowed_in": "neither Raman nor infrared", "gruneisen_parameter": 0.43, "slope_cm-1_per_GPa": 10.4, "kinetic_energy_and_motion": "O 63%, P 35%"}, {"frequency_cm-1": 672, "symmetry": "Ag", "allowed_in": "Raman", "gruneisen_parameter": 0.42, "slope_cm-1_per_GPa": 10.1, "kinetic_energy_and_motion": "O 63%, P 37%"}, {"frequency_cm-1": 811, "symmetry": "B2g", "allowed_in": "Raman", "gruneisen_parameter": 0.29, "slope_cm-1_per_GPa": 8.5, "kinetic_energy_and_motion": "P 66%, O 34%; stretches P–O"}, {"frequency_cm-1": 812, "symmetry": "B2u", "allowed_in": "infrared", "gruneisen_parameter": 0.29, "slope_cm-1_per_GPa": 8.4, "kinetic_energy_and_motion": "P 66%, O 34%; stretches P–O"}, {"frequency_cm-1": 914, "symmetry": "B1g", "allowed_in": "Raman", "gruneisen_parameter": -0.01, "slope_cm-1_per_GPa": -0.3, "kinetic_energy_and_motion": "O 86%; stretches P–O"}, {"frequency_cm-1": 914, "symmetry": "B1u", "allowed_in": "infrared", "gruneisen_parameter": -0.01, "slope_cm-1_per_GPa": -0.2, "kinetic_energy_and_motion": "O 86%; stretches P–O"}, {"frequency_cm-1": 1020, "symmetry": "B3u", "allowed_in": "infrared", "gruneisen_parameter": 0.06, "slope_cm-1_per_GPa": 2.1, "kinetic_energy_and_motion": "O 69%, P 31%; stretches P–O"}, {"frequency_cm-1": 1038, "symmetry": "B3u", "allowed_in": "infrared", "gruneisen_parameter": -0.09, "slope_cm-1_per_GPa": -3.5, "kinetic_energy_and_motion": "O 99%; stretches P–O"}, {"frequency_cm-1": 1040, "symmetry": "B3g", "allowed_in": "Raman", "gruneisen_parameter": -0.11, "slope_cm-1_per_GPa": -4.0, "kinetic_energy_and_motion": "O 100%; stretches P–O"}, {"frequency_cm-1": 1145, "symmetry": "Au", "allowed_in": "neither Raman nor infrared", "gruneisen_parameter": 0.02, "slope_cm-1_per_GPa": 0.8, "kinetic_energy_and_motion": "O 70%, P 29%; stretches P–O"}, {"frequency_cm-1": 1149, "symmetry": "Ag", "allowed_in": "Raman", "gruneisen_parameter": 0.01, "slope_cm-1_per_GPa": 0.5, "kinetic_energy_and_motion": "O 71%, P 29%; stretches P–O"}, {"frequency_cm-1": 1171, "symmetry": "B1u", "allowed_in": "infrared", "gruneisen_parameter": 0.02, "slope_cm-1_per_GPa": 0.9, "kinetic_energy_and_motion": "O 58%, P 42%; stretches P–O"}, {"frequency_cm-1": 1181, "symmetry": "B2u", "allowed_in": "infrared", "gruneisen_parameter": 0.03, "slope_cm-1_per_GPa": 1.2, "kinetic_energy_and_motion": "O 56%, P 44%; stretches P–O"}, {"frequency_cm-1": 1184, "symmetry": "B3g", "allowed_in": "Raman", "gruneisen_parameter": 0.09, "slope_cm-1_per_GPa": 3.8, "kinetic_energy_and_motion": "O 64%, P 36%; stretches P–O"}, {"frequency_cm-1": 1190, "symmetry": "B1g", "allowed_in": "Raman", "gruneisen_parameter": 0.02, "slope_cm-1_per_GPa": 1.0, "kinetic_energy_and_motion": "O 59%, P 41%; stretches P–O"}, {"frequency_cm-1": 1200, "symmetry": "B2g", "allowed_in": "Raman", "gruneisen_parameter": 0.03, "slope_cm-1_per_GPa": 1.4, "kinetic_energy_and_motion": "O 57%, P 43%; stretches P–O"}], "bulk_modulus_GPa": 28, "percent_change_of_axes_for_1_percent_of_volume": {"a": -0.04, "b": 0.51, "c": 0.52}}, "ground_state": {"method": "r²SCAN", "program": "dft", "energy_above_hull_meV_per_atom": 0, "magnetic_order": "none"}, "notes_on_the_results": {"notes": ["In its harmonic spectrum, by frozen waves, a mode at Γ or on the zone's boundary is too soft, beside the calculation's noise, to be sure of its frequency or that it's real."]}, "run_times": {"this_property": ["r²SCAN relaxation in a fixed cell, 6 runs (18 atoms, 168 k-points): from 12 s (2 steps) to 23 s (6 steps) on 16 vCPUs (AMD EPYC), summing to 1.7 min.", "r²SCAN DFPT Γ-point phonons with their ground state, 3 runs (18 atoms, 72 k-points): 33 to 43 s each on 16 vCPUs (AMD EPYC), summing to 2.0 min.", "Together these used 58 vCPU-minutes."]}}